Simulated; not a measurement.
{"property": "hyperfine couplings of a paramagnetic defect, as ESR and ENDOR would see them", "host": "wurtzite GaN", "formula": "GaN", "defect": "Al on a site of Ga next to Zn on a site of Ga", "symbol": "Al_Ga–Zn_Ga", "charge": 0, "spin_S": "1/2", "method": "Every coupling is calculated by DFT, and not measured, in the plane-wave PAW program VASP 6.6.1 (a patched build), with the tensors as in Szász, Hornos, Marsman and Gali (Phys. Rev. B 88, 075202). Each is under its method's name: the screened hybrid HSE06; DD-PBE0, an unscreened hybrid with a share of 1/ε∞ = 0.184 of exact exchange (with ε∞ from r²SCAN in our DFT code); the meta-GGA r²SCAN; or the GGA PBEsol. With less exact exchange a trapped carrier tends to spread further. The cell has 156 sites, on r²SCAN's lattice from our DFT code, with the Γ point alone, a cutoff of 405 eV and the PAW files Al_GW, Ga_d_GW, N and Zn_GW. The starting structure and the spin came from an earlier search over sites, shapes and spins, in r²SCAN and HSE06 in our DFT code. HSE06 relaxed it at that spin, aiming at forces under 0.05 eV/Å. Each method was then made self-consistent at that one structure and spin, from HSE06's orbitals. To show the one k-point's error, which is probably smaller in the hybrids, PBEsol was also run on a 2×2×2 Monkhorst–Pack mesh. The contact term includes VASP's perturbative term for the core's polarisation at N, which VASP finds with a GGA's potential in every method. It leaves out the frozen core's polarisation at Al, Ga and Zn. The calculation is scalar-relativistic, with no spin–orbit coupling, and so has no g shift and no orbital term. It has no vibrations either. Nuclear spins, moments and abundances are from EasySpin's table, after Stone (IAEA INDC(NDS)-0658 and 0650). For Zn the quadrupole moment is from Stone's later table (INDC(NDS)-0833).", "lab_check": "For nuclei other than transition-metal guests' own, the method passed its check against 73 measured couplings of 45 centres: HSE06's median error in a coupling's size was 7%, with 65 within 30%. DD-PBE0's was 7%, r²SCAN's 10% and PBEsol's 19%. HSE06's median error in 16 measured quadrupole couplings' sizes was 8%, and 58 of 71 centres had the point group of their source's model. Signs weren't checked, and many of the measured values were read from abstracts or from others' tables. Another 8 measured centres have no finished calculation.", "known_error": "In tests in HSE06 on a few centres, the largest coupling of the atom with the most spin changed by up to 7% in a cell twice as large (5 centres, in SiC, AlN, Si₃N₄ and HfO₂), by up to 3% with a higher cutoff and finer grids (9 centres), and by under 1% when relaxed further (10). In the first two of those tests, weaker couplings changed by up to 11% and 6%. All of those were at the Γ point. For five more centres in smaller cells of InGaZnO₄, In₂O₃ and ZnO, three of them at a mean-value point, the higher cutoff and finer grids changed none by over 4%. In narrower gaps the spin reaches further, and the errors are larger: for Se⁺ in Si, in PBEsol, 512 sites on a mesh changed the nearest Si's coupling by about 20%, and a weaker one by over a factor of two. Each PAW file was tested on a few small radicals or free ions, against all-electron X2C in PySCF in the same functional, with the coupling's operator by our own code. Each isotope below has VASP's error in a for the worst test with s-like spin, and for the worst with pure p or d spin, whose a comes from polarisation alone, where there was such a test. Those errors are percentages of the all-electron HSE06 value, and a positive one lies on the side away from zero. With p or d spin, much of r²SCAN's and PBEsol's difference from HSE06 in a is this error in the core's treatment, so b and the atoms' spins compare the functionals more fairly. The field gradients weren't tested in that way. Quadrupole couplings of B, Zn, Ga, Ge and In may be somewhat off. Searching 61 defects again, with three times the random moves, found a lower state at 7 of their 183 stable charges (4%).", "definitions": "Couplings are for H = S·A·I, with the state's whole spin S, and include the sign of the isotope's magnetic moment. The isotropic part a is the contact term. The axial part b is half of the dipolar principal value of largest size, so an axial tensor has a + 2b along its axis and a − b across it. At g = 2, 28.0 MHz splits a line by 1 mT. Vzz is the electric field gradient's principal value of largest size, and η is |Vxx − Vyy|/|Vzz|. In the methods other than HSE06, b and Vzz are from the principal values whose axes lie nearest to HSE06's. An atom's spin is the net spin, in electrons, of all the space that is nearer to it than to any other atom, so a vacancy's is shared among its neighbours. The parts by angular momentum are those within its PAW sphere, which misses much of a diffuse orbital and can take in some of a neighbour's. Places are in Å from the defect's middle. They and the axes are in the Cartesian frame of the primitive cell below. A small v is a vacancy.", "notes": ["In PBEsol on the mesh a level is partly filled, or a filled one lies above an empty one, so there the state isn't a gapped ground state at this spin.", "The quadrupole coupling of Al may be somewhat too small, through its PAW file."], "structure_in_HSE06": {"in_words": "One Al lies on a 4-fold site of Ga, with 4 N at 1.86 to 1.91 Å. One Zn lies on a 4-fold site of Ga, with 4 N at 1.98 to 2.24 Å. Those two atoms are 3.18 Å apart.", "atoms_as_element_x_y_z_spin": ["Al -0.79 -1.37 0.06 0.00", "Zn 0.79 1.37 -0.06 0.04", "N -0.85 0.38 -0.55 0.04", "N 0.76 -2.27 -0.55 0.00", "N -2.35 -2.28 -0.55 0.00", "N -0.79 -1.38 1.97 0.00", "N 2.46 0.43 -0.56 0.05", "N 0.80 3.29 -0.56 0.05", "N 0.81 1.39 2.18 0.59"]}, "spin_on_all_atoms_by_element": {"HSE06": {"Al": 0.0, "Ga": -0.03, "N": 0.99, "Zn": 0.04}, "DD-PBE0": {"Al": 0.0, "Ga": -0.02, "N": 0.99, "Zn": 0.04}, "r²SCAN": {"Al": 0.0, "Ga": -0.03, "N": 1.0, "Zn": 0.03}, "PBEsol": {"Al": 0.0, "Ga": 0.01, "N": 0.96, "Zn": 0.03}, "PBEsol on the mesh": {"Al": 0.0, "Ga": 0.01, "N": 0.95, "Zn": 0.04}}, "isotopes": {"⁶⁷Zn": {"I": "5/2", "γ/2π_MHz/T": 2.669, "Q_barn": 0.122, "natural_abundance_percent": 4.1, "tests_on_radicals": {"with s-like spin": {"all_electron_a_in_HSE06_MHz": 577, "VASP's_error_percent": {"HSE06": -2, "r²SCAN": -1, "PBEsol": 0}}, "VASP's_error_in_b_in_HSE06_percent": 3}}, "²⁷Al": {"I": "5/2", "γ/2π_MHz/T": 11.103, "Q_barn": 0.1466, "natural_abundance_percent": 100.0, "tests_on_radicals": {"with s-like spin": {"all_electron_a_in_HSE06_MHz": 640, "VASP's_error_percent": {"HSE06": -1, "r²SCAN": -5, "PBEsol": 0}}, "with pure p spin": {"all_electron_a_in_HSE06_MHz": -118, "VASP's_error_percent": {"HSE06": 4, "r²SCAN": 11, "PBEsol": -4}}, "VASP's_error_in_b_in_HSE06_percent": 0}}, "⁶⁹Ga": {"I": "3/2", "γ/2π_MHz/T": 10.248, "Q_barn": 0.171, "natural_abundance_percent": 60.108, "tests_on_radicals": {"with s-like spin": {"all_electron_a_in_HSE06_MHz": 1783, "VASP's_error_percent": {"HSE06": -1, "r²SCAN": -3, "PBEsol": 0}}, "with pure p spin": {"all_electron_a_in_HSE06_MHz": -310, "VASP's_error_percent": {"HSE06": 22, "r²SCAN": 31, "PBEsol": 5}}, "VASP's_error_in_b_in_HSE06_percent": -2}}, "¹⁴N": {"I": "1", "γ/2π_MHz/T": 3.078, "Q_barn": 0.02044, "natural_abundance_percent": 99.632, "tests_on_radicals": {"with s-like spin": {"all_electron_a_in_HSE06_MHz": 127, "VASP's_error_percent": {"HSE06": 2, "r²SCAN": 13, "PBEsol": 5}}, "with pure p spin": {"all_electron_a_in_HSE06_MHz": 26.2, "VASP's_error_percent": {"HSE06": 6, "r²SCAN": 67, "PBEsol": 22}}, "VASP's_error_in_b_in_HSE06_percent": 3}}}, "about_the_shells": "No symmetry was imposed on the runs. The approximate point group has those of the crystal's operations that keep the nearby atoms within 0.07 Å (0.2 Å in a flexible network, if its bonds match), and the main spins and their couplings within 15%, in HSE06 or on a mesh if one was run. Spins and tensors are averaged over it, since the supercell and its k-point often have less symmetry than the defect. Where they split like nuclei by more than that, the group found is too low. A shell is the nuclei of one element that lie about as far from the defect's middle and whose principal values match within about 5% of the largest, by symmetry or by chance. Its values are their mean, and its place, neighbours and axis are those of one of them. Only the defect's own atoms, those with the most spin and the most strongly coupled are given, and none that lies nearly as close to the defect's image in the next cell. The values are for one frozen structure, whose spin can be gathered on fewer atoms than ESR finds. A real centre that hops or tunnels between like distortions shows their average, and one on another of the host's sites may differ.", "approximate_point_group": "C1", "shells": [{"nucleus": "⁶⁷Zn", "count": 1, "role": "the defect's own", "place_Å": "0.79 1.37 -0.06", "from_the_nearest_atom_with_the_most_spin_Å": 2.24, "neighbours": "4 N at 1.98 to 2.24 Å", "spin_on_each_atom": {"HSE06": 0.036, "DD-PBE0": 0.036, "r²SCAN": 0.034, "PBEsol": 0.034, "PBEsol on the mesh": 0.04}, "spin_in_its_sphere_in_HSE06": {"s": -0.011, "p": 0.012, "d": 0.036}, "isotropic_a_MHz": {"HSE06": -50.6, "DD-PBE0": -43.0, "r²SCAN": -32.1, "PBEsol": -13.6}, "axial_b_MHz": {"HSE06": 7.23, "DD-PBE0": 6.84, "r²SCAN": 5.78, "PBEsol": 4.82, "PBEsol on the mesh": 4.73}, "principal_values_in_HSE06_MHz": [-58.0, -57.7, -36.2], "axis_of_b_in_HSE06": "0.00 0.00 1.00", "quadrupole_coupling_eQVzz/h_MHz": {"HSE06": 40.8, "DD-PBE0": 39.0, "r²SCAN": 34.9, "PBEsol": 31.3, "PBEsol on the mesh": 31.4}, "η_in_HSE06": 0.01}, {"nucleus": "²⁷Al", "count": 1, "role": "the defect's own", "place_Å": "-0.79 -1.37 0.06", "from_the_nearest_atom_with_the_most_spin_Å": 3.83, "neighbours": "4 N at 1.86 to 1.91 Å", "spin_on_each_atom": {"HSE06": -0.001, "DD-PBE0": -0.001, "r²SCAN": 0.0, "PBEsol": 0.0, "PBEsol on the mesh": 0.0}, "isotropic_a_MHz": {"HSE06": -2.37, "DD-PBE0": -2.51, "r²SCAN": -2.85, "PBEsol": -2.28, "PBEsol on the mesh": -2.25}, "axial_b_MHz": {"HSE06": 0.25, "DD-PBE0": 0.22, "r²SCAN": 0.16, "PBEsol": 0.12, "PBEsol on the mesh": 0.16}, "principal_values_in_HSE06_MHz": [-2.63, -2.61, -1.88], "axis_of_b_in_HSE06": "0.42 0.84 0.35", "quadrupole_coupling_eQVzz/h_MHz": {"HSE06": -2.67, "DD-PBE0": -2.67, "r²SCAN": -2.65, "PBEsol": -2.72, "PBEsol on the mesh": -2.67}, "η_in_HSE06": 0.61}, {"nucleus": "⁶⁹Ga", "count": 1, "place_Å": "2.44 0.44 2.66", "from_the_nearest_atom_with_the_most_spin_Å": 1.95, "neighbours": "4 N at 1.93 to 1.96 Å", "spin_on_each_atom": {"HSE06": -0.006, "DD-PBE0": -0.005, "r²SCAN": -0.004, "PBEsol": -0.001, "PBEsol on the mesh": 0.0}, "spin_in_its_sphere_in_HSE06": {"s": -0.005, "p": -0.008, "d": 0.008}, "isotropic_a_MHz": {"HSE06": -89.9, "DD-PBE0": -82.0, "r²SCAN": -74.6, "PBEsol": -45.8, "PBEsol on the mesh": -47.4}, "axial_b_MHz": {"HSE06": 1.5, "DD-PBE0": 1.68, "r²SCAN": 1.65, "PBEsol": 1.79, "PBEsol on the mesh": 1.61}, "principal_values_in_HSE06_MHz": [-91.6, -91.2, -86.9], "axis_of_b_in_HSE06": "0.62 -0.30 0.72", "quadrupole_coupling_eQVzz/h_MHz": {"HSE06": 13.3, "DD-PBE0": 12.5, "r²SCAN": 11.0, "PBEsol": 10.2, "PBEsol on the mesh": 10.2}, "η_in_HSE06": 0.39}, {"nucleus": "⁶⁹Ga", "count": 1, "place_Å": "0.81 3.28 2.66", "from_the_nearest_atom_with_the_most_spin_Å": 1.95, "neighbours": "4 N at 1.93 to 1.96 Å", "spin_on_each_atom": {"HSE06": -0.006, "DD-PBE0": -0.005, "r²SCAN": -0.005, "PBEsol": -0.001, "PBEsol on the mesh": 0.0}, "spin_in_its_sphere_in_HSE06": {"s": -0.005, "p": -0.008, "d": 0.008}, "isotropic_a_MHz": {"HSE06": -89.8, "DD-PBE0": -82.0, "r²SCAN": -74.6, "PBEsol": -45.8, "PBEsol on the mesh": -47.3}, "axial_b_MHz": {"HSE06": 1.49, "DD-PBE0": 1.69, "r²SCAN": 1.69, "PBEsol": 1.85, "PBEsol on the mesh": 1.6}, "principal_values_in_HSE06_MHz": [-91.4, -91.2, -86.8], "axis_of_b_in_HSE06": "0.01 0.67 0.74", "quadrupole_coupling_eQVzz/h_MHz": {"HSE06": 13.1, "DD-PBE0": 12.3, "r²SCAN": 10.9, "PBEsol": 10.0, "PBEsol on the mesh": 10.0}, "η_in_HSE06": 0.42}, {"nucleus": "⁶⁹Ga", "count": 1, "place_Å": "-0.83 0.43 2.65", "from_the_nearest_atom_with_the_most_spin_Å": 1.95, "neighbours": "4 N at 1.93 to 1.96 Å", "spin_on_each_atom": {"HSE06": -0.005, "DD-PBE0": -0.004, "r²SCAN": -0.004, "PBEsol": -0.001, "PBEsol on the mesh": 0.0}, "spin_in_its_sphere_in_HSE06": {"s": -0.005, "p": -0.007, "d": 0.007}, "isotropic_a_MHz": {"HSE06": -89.0, "DD-PBE0": -80.7, "r²SCAN": -72.6, "PBEsol": -44.7, "PBEsol on the mesh": -47.2}, "axial_b_MHz": {"HSE06": 1.49, "DD-PBE0": 1.64, "r²SCAN": 1.56, "PBEsol": 1.69, "PBEsol on the mesh": 1.53}, "principal_values_in_HSE06_MHz": [-90.7, -90.2, -86.0], "axis_of_b_in_HSE06": "-0.61 -0.40 0.68", "quadrupole_coupling_eQVzz/h_MHz": {"HSE06": 13.6, "DD-PBE0": 12.7, "r²SCAN": 11.2, "PBEsol": 10.3, "PBEsol on the mesh": 10.4}, "η_in_HSE06": 0.34}, {"nucleus": "¹⁴N", "count": 1, "role": "the one with the most spin in HSE06", "place_Å": "0.81 1.39 2.18", "neighbours": "3 Ga at 1.95 Å and 1 Zn at 2.24 Å", "spin_on_each_atom": {"HSE06": 0.588, "DD-PBE0": 0.518, "r²SCAN": 0.389, "PBEsol": 0.281, "PBEsol on the mesh": 0.302}, "spin_in_its_sphere_in_HSE06": {"s": 0.016, "p": 0.394}, "isotropic_a_MHz": {"HSE06": 22.7, "DD-PBE0": 19.0, "r²SCAN": 27.1, "PBEsol": 9.7, "PBEsol on the mesh": 9.93}, "core's_part_of_a_in_HSE06_MHz": -28.7, "axial_b_MHz": {"HSE06": 28.1, "DD-PBE0": 25.0, "r²SCAN": 18.9, "PBEsol": 13.2, "PBEsol on the mesh": 13.8}, "principal_values_in_HSE06_MHz": [78.9, -5.33, -5.31], "axis_of_b_in_HSE06": "-0.01 -0.01 1.00", "quadrupole_coupling_eQVzz/h_MHz": {"HSE06": 3.91, "DD-PBE0": 3.32, "r²SCAN": 2.1, "PBEsol": 1.21, "PBEsol on the mesh": 1.33}, "η_in_HSE06": 0.0}, {"nucleus": "⁶⁹Ga", "count": 1, "place_Å": "0.81 3.23 -2.51", "from_the_nearest_atom_with_the_most_spin_Å": 5.04, "neighbours": "4 N at 1.95 Å", "spin_on_each_atom": {"HSE06": 0.002, "DD-PBE0": 0.003, "r²SCAN": 0.002, "PBEsol": 0.003, "PBEsol on the mesh": 0.003}, "spin_in_its_sphere_in_HSE06": {"s": -0.001, "p": 0.003, "d": 0.002}, "isotropic_a_MHz": {"HSE06": -16.2, "DD-PBE0": -18.1, "r²SCAN": -21.0, "PBEsol": -12.6, "PBEsol on the mesh": -11.3}, "axial_b_MHz": {"HSE06": 2.72, "DD-PBE0": 2.99, "r²SCAN": 2.94, "PBEsol": 2.97, "PBEsol on the mesh": 2.63}, "principal_values_in_HSE06_MHz": [-19.0, -18.9, -10.8], "axis_of_b_in_HSE06": "-0.04 0.13 0.99", "quadrupole_coupling_eQVzz/h_MHz": {"HSE06": 1.41, "DD-PBE0": 1.47, "r²SCAN": 1.53, "PBEsol": 1.65, "PBEsol on the mesh": 1.51}, "η_in_HSE06": 0.91}, {"nucleus": "¹⁴N", "count": 1, "place_Å": "0.80 3.29 -0.56", "from_the_nearest_atom_with_the_most_spin_Å": 3.34, "neighbours": "3 Ga at 1.91 to 1.95 Å and 1 Zn at 1.98 Å", "spin_on_each_atom": {"HSE06": 0.051, "DD-PBE0": 0.053, "r²SCAN": 0.051, "PBEsol": 0.046, "PBEsol on the mesh": 0.052}, "spin_in_its_sphere_in_HSE06": {"s": 0.001, "p": 0.038}, "isotropic_a_MHz": {"HSE06": 1.86, "DD-PBE0": 1.53, "r²SCAN": 2.94, "PBEsol": 1.09, "PBEsol on the mesh": 1.36}, "core's_part_of_a_in_HSE06_MHz": -2.79, "axial_b_MHz": {"HSE06": 2.82, "DD-PBE0": 2.9, "r²SCAN": 2.76, "PBEsol": 2.37, "PBEsol on the mesh": 2.16}, "principal_values_in_HSE06_MHz": [7.5, -0.97, -0.96], "axis_of_b_in_HSE06": "0.00 -0.54 0.84", "quadrupole_coupling_eQVzz/h_MHz": {"HSE06": -0.63, "DD-PBE0": -0.66, "r²SCAN": -0.72, "PBEsol": -0.72, "PBEsol on the mesh": -0.6}, "η_in_HSE06": 0.98}], "agreement_between_methods": {"about": "Each is against HSE06. The overlap is 1 − Σ|s − s′|/Σ(|s| + |s′|) over all atoms, and is 1 where their spins are the same. The counts and the mean are over the shells above that have a principal value of 5 MHz or more in HSE06, and the mean is of the changes' sizes, in the principal value whose axis lies nearest to that of HSE06's largest.", "DD-PBE0": {"overlap_of_the_atoms'_spins": 0.93, "shells_with_the_same_sign_of_a": "7 of 7", "same_strongest_shell": true, "mean_change_in_the_largest_principal_value_percent": 9}, "r²SCAN": {"overlap_of_the_atoms'_spins": 0.79, "shells_with_the_same_sign_of_a": "7 of 7", "same_strongest_shell": false, "mean_change_in_the_largest_principal_value_percent": 20}, "PBEsol": {"overlap_of_the_atoms'_spins": 0.66, "shells_with_the_same_sign_of_a": "7 of 7", "same_strongest_shell": true, "mean_change_in_the_largest_principal_value_percent": 44}}, "host_crystal": {"space_group": "P6_3mc", "primitive_cell_Å": ["3.1839 0.0000 0.0000", "-1.5920 2.7574 0.0000", "0.0000 0.0000 5.1846"], "supercell_matrix": [[3, -1, 1], [-2, -3, 2], [1, -2, -2]], "nearest_image_Å": 12.6}, "run_times": ["a rough start in PBEsol or PBEsol+U, an HSE06 relaxation, and the couplings in HSE06 and then in the three other methods, and in PBEsol on a mesh, in VASP (156 atoms): 7,374 s on 32 vCPUs (Intel Xeon)."]}